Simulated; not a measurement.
{"formula": "AuPuBr4", "space_group": "C2/c", "property": "refractive index and optical absorption", "method": {"name": "r²SCAN+rVV10 by independent particles, moved to HSE06's gap, without excitons, local fields, phonons or spin–orbit coupling", "program": "dft", "known_error": "We have no test on magnets, and in our tests on 54 other crystals with direct gaps over 1.2 eV, it missed the refractive index measured below the gap by 3% on average."}, "notes": ["Spin–orbit coupling, which is left out, splits a partly filled f shell, and may change the gap and this spectrum markedly.", "The onsets share the error of HSE06's gap. We have no test on such magnets, and in our tests on four magnetic dioxides of actinides HSE06 missed the measured gap by 0.3 eV on average.", "The remaining notes are on the crystal's structure and ground state.", "A partly filled 5f shell has several states in r²SCAN, and a calculation can end in one that is up to 0.1 eV per atom above the lowest, with another gap and another ranking of the magnetic orders.", "r²SCAN puts the filled 5f levels of plutonium too high and the empty ones too low, so the real gap may be much wider than r²SCAN's, as it was by 1.5 to 2 eV in our tests of three dioxides.", "With spin–orbit coupling a gap in r²SCAN+rVV10 is usually too narrow, so it needn't be nearer the real one than the gap without.", "r²SCAN+rVV10 can choose the wrong magnetic order, or give one to a crystal that really has none."], "caution": "The crystal's structure or ground state is in some doubt; see the notes after the results.", "values": {"refractive_index_at_long_wavelengths": 1.92, "electronic_permittivity": 3.67, "refractive_index_at_589_nm": 1.96, "refractive_index_at_589_nm_by_polarisation": {"at 27° from c": 1.88, "at 22° from b": 1.9, "at 13° from a": 2.1}, "birefringence_at_long_wavelengths": 0.192, "birefringence_at_589_nm": 0.213, "abbe_number": 26, "onset_of_direct_absorption_at_1_per_μm_eV": 3.27, "onset_above_band_gap_eV": 0.17, "onset_of_direct_absorption_at_10_per_μm_eV": 4.96, "direct_absorption_at_589_nm_per_μm": 0, "efficiency_of_an_ideal_solar_cell_0.5_μm_thick_by_direct_absorption_percent": 2.1}, "structure": {"cell": {"a": 8.419, "b": 16.328, "c": 6.782, "beta": 120.51}, "sites": [["Au", "4e", 0, 0.0679, 0.25], ["Pu", "4e", 0, 0.6897, 0.25], ["Br", "8f", 0.2065, 0.4459, 0.7277], ["Br", "8f", 0.2422, 0.307, 0.2412]], "relaxed_in": "r²SCAN+rVV10", "starting_structure": "a calculated one from the Alexandria database"}, "ground_state": {"method": "r²SCAN+rVV10", "program": "dft", "energy_above_hull_meV_per_atom": 105, "magnetic_order": "antiferromagnetic"}, "notes_on_the_results": {"notes": ["Every transition is moved up by 2.10 eV, which makes the least direct gap 3.12 eV, as in HSE06. The band gap in HSE06 is 3.10 eV, and without phonons nothing is absorbed between the two.", "The transition across r²SCAN+rVV10's least direct gap is forbidden or nearly so: its Kane energy 2|p|²/m is under 0.01 eV. No transition at that point up to 3.0 eV higher has a mean Kane energy of 1 eV.", "Some polarisation reaches 1 per μm at 3.14 eV, and at 3.94 eV all of them do, a spread of 0.80 eV. The first polarisation lies along a and the last at 34° from b, 80° apart. In between, the strongest absorption falls back to 0.62 per μm, at 3.23 eV.", "Up to 10 eV, the mean ε₂, smoothed by 0.1 eV, has a peak of 5.3 at 8.9 eV.", "Sunlight (AM1.5G) offers 1.4 mA/cm² above the band gap of 3.10 eV, of which a film 500 nm thick on a mirror, with no reflection at its front, absorbs 0.8. With only the radiative loss of a perfect absorber with that gap, a film's efficiency would be 2.1%. That is as uncertain as the absorption near the edge.", "The shift exceeds the gap that it corrects, so the strength of the absorption near the edge is uncertain. Where that absorption is strong, the index is uncertain too, even at long wavelengths. In a magnet one shift for all transitions is crude, and those within an ion's own shell, which colour many such crystals, are missing. Its magnetic order, with its orbitals, has less symmetry than the given structure, and so adds to any difference between polarisations. Domains, or warmth, would average that part out. Local fields would lower the index and the absorption most for light polarised perpendicular to its layers. In our tests on four layered semiconductors, that index less the one within the layers was 0.2 to 0.6 too high, so a large birefringence may be half the real one, and a small one many times too small or of the wrong sign. With Pu, spin–orbit coupling could lower the edge by anything from almost nothing to about 1.2 eV, and no value from this spectrum is corrected for that. If p, d or f levels of Au and Pu form a band edge, spin–orbit coupling mixes them, which can brighten a weak or forbidden transition, though not one that parity forbids, and can shrink the spread between polarisations. r²SCAN+rVV10 misplaces the f levels of Pu, so the transitions from or to them are unreliable.", "The remaining notes are on the crystal's structure and ground state.", "The ground state's moments on plutonium are the spins alone, without the orbital moments that spin–orbit coupling brings. The real moments on plutonium, and their order, may be quite different, or they may vanish.", "In its magnetic order, a distortion strains the crystal by up to 0.5% and shifts atoms by up to 0.05 Å, which is averaged out in the structure that is given."]}, "run_times": {"this_property": ["HSE06 single point with band energies, 2 runs (24 atoms, 12 k-points, bands at 6 k-points, spin-polarised): 27 to 68 min each on 32 vCPUs (Intel Xeon).", "PBEsol+U single point, 2 runs (24 atoms, 6 k-points, spin-polarised): 74 s to 3.7 min each on 4 vCPUs (Intel Xeon).", "PBEsol+U search for the lowest filling of the orbitals (24 atoms, 6 k-points, spin-polarised, light settings): 4.0 min on 4 vCPUs (Intel Xeon).", "r²SCAN+rVV10 single point with independent-particle optics, 2 runs (24 atoms, 48 k-points, spin-polarised): 3.7 min (1 k-point for the optics, 88 empty bands) and 71 min (186 empty bands, k·p interpolation between the k-points) on 16 vCPUs (Intel Xeon).", "Together these used 71 vCPU-hours."]}}